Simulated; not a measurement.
{"formula": "AgCrZrS4", "space_group": "P2_1/m", "property": "magnetic ground state among collinear orders", "method": {"name": "r²SCAN", "program": "dft", "known_error": "On metals of V to Ni other than oxides and halides in our tests, it told rightly whether a magnet has a net moment or is an antiferromagnet in 82 of 96, made strong magnets' net moments 14% too large on average, and gave moments to 13 of 22 that have no magnetic order. Its competing phases and elements may have used any of our builds. Put on one zero, their energies agreed within 0.13 meV per atom in nine of ten, but about one magnetic run in fifty ended in another state."}, "notes": ["The moments are spins alone, and a site's is that within a sphere whose radius is about 0.4 of its atom's shortest bond.", "A label such as S1 counts that element's sites, in the structure's order.", "The polarisation is averaged over about 0.1 eV.", "Moments that are too large can reverse the polarisation's sign, as they do in iron.", "In our tests r²SCAN made most magnetic metals' net moments too large, a few by over half. A weak moment can be several times too large, and even a large one may not be real.", "Without a U, r²SCAN can turn an insulating sulfide or selenide with moments into a metal, as r²SCAN did GaV₄S₈ in our tests, though most such metals had no gap in HSE06 either."], "caution": "Some of these results are doubtful; see the notes after them.", "values": {"magnetic_order": "ferromagnetic", "kind_of_order_is_decided_in_this_method": false, "net_moment_μB_per_formula_unit": 2.86, "magnetisation_T": 0.24, "site_moments_μB": {"Cr": 2.77, "S1": -0.12, "S3": -0.1}, "spin_polarisation_at_fermi_level_percent": 43, "list_of_orders": [{"order": "spins opposed in none of the Cr–Cr pairs at 3.46 Å, none at 3.73 Å and all at 12.67 Å", "energy_meV_per_magnetic_atom": -0.9}, {"order": "parallel spins", "energy_meV_per_magnetic_atom": 0}, {"order": "spins opposed in all of the Cr–Cr pairs at 3.46 Å, none at 3.73 Å and none at 12.67 Å", "energy_meV_per_magnetic_atom": 19.4}, {"order": "spins opposed in all of the Cr–Cr pairs at 3.46 Å, none at 3.73 Å and all at 12.67 Å", "energy_meV_per_magnetic_atom": 21}]}, "structure": {"cell": {"a": 6.205, "b": 3.606, "c": 12.668, "beta": 87.47}, "sites": [["Ag", "2e", 0.2297, 0.25, 0.2309], ["Cr", "2e", 0.2629, 0.25, 0.9919], ["Zr", "2e", 0.2489, 0.25, 0.5035], ["S", "2e", 0.5704, 0.25, 0.1057], ["S", "2e", 0.5751, 0.25, 0.6179], ["S", "2e", 0.9202, 0.25, 0.9037], ["S", "2e", 0.9284, 0.25, 0.3795]], "relaxed_in": "r²SCAN", "starting_structure": "a calculated one from the Materials Project"}, "ground_state": {"method": "r²SCAN", "program": "dft", "energy_above_hull_meV_per_atom": 73}, "notes_on_the_results": {"notes": ["By their coarse meshes of k-points, the list's energies can be several meV off.", "Another structure of this formula, one from the Materials Project in space group Imma, lies 67 meV per atom below the crystal.", "The magnetic order is undecided, since the lowest states are too close to rank with confidence. One of them has opposed spins and no net moment, and the values are for another.", "This is the lowest state found from 13 collinear starts. The list's distances and energies, per Cr, are from rougher runs with fewer k-points, on the structure relaxed from parallel spins. With the full k-points, and relaxed only where that promised a gain, the best other state lies 0.2 meV per Cr higher. The list leaves out further states, from +28 up."]}}